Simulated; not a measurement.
{"formula": "SrIn2SnO6", "space_group": "R3", "property": "electric field gradients and quadrupole couplings", "method": {"name": "r²SCAN", "program": "dft", "known_error": "In our tests on 74 crystals, 83 quadrupole couplings of various elements lay typically 10% from the measured ones, and within 25% four times in five, though small ones can be far off."}, "notes": ["The gradients are for atoms at rest. Vzz is the tensor's principal value of largest size. A coupling is the size of eQVzz/h, for the isotope's tabulated quadrupole moment Q (Stone, IAEA, INDC(NDS)-0833, 2021). A site's number counts its element's sites in the structure's order.", "Spin–orbit coupling is left out, which can move the gradients at and beside In and Sn. In our tests it moved some heavy elements' by next to nothing, and Bi's in Bi₂Se₃ by over half.", "The remaining notes are on the crystal's structure and ground state.", "The gap of an oxide of Zn, Cd, In or tetravalent Sn in r²SCAN is often half the real one."], "values": {"sites": {"Sr": {"Vzz_1e21_V_per_m2": 8.56, "asymmetry": 0.0, "isotope": "87Sr", "quadrupole_coupling_size_MHz": 63.1, "highest_NQR_line_MHz": 10.5}, "In1": {"Vzz_1e21_V_per_m2": 6.15, "asymmetry": 0.0, "Vzz_axis": "along c", "isotope": "115In", "quadrupole_coupling_size_MHz": 115, "highest_NQR_line_MHz": 19.1}, "In2": {"Vzz_1e21_V_per_m2": 0.097, "asymmetry": 0.0, "Vzz_axis": "along c", "isotope": "115In", "quadrupole_coupling_size_MHz": 1.82, "highest_NQR_line_MHz": 0.303}, "Sn": {"Vzz_1e21_V_per_m2": 1.74, "asymmetry": 0.0}, "O1": {"Vzz_1e21_V_per_m2": -7.64, "asymmetry": 0.61, "isotope": "17O", "quadrupole_coupling_size_MHz": 4.73, "highest_NQR_line_MHz": 1.33}, "O2": {"Vzz_1e21_V_per_m2": -6.62, "asymmetry": 0.34, "isotope": "17O", "quadrupole_coupling_size_MHz": 4.1, "highest_NQR_line_MHz": 1.2}}}, "structure": {"cell": {"a": 5.619, "c": 14.9}, "sites": [["Sr", "3a", 0, 0, 0], ["In", "3a", 0, 0, 0.2226], ["In", "3a", 0, 0, 0.7315], ["Sn", "3a", 0, 0, 0.525], ["O", "9b", 0.0058, 0.3259, 0.1305], ["O", "9b", 0.0906, 0.7219, 0.2876]], "relaxed_in": "r²SCAN", "starting_structure": "a calculated one from the Alexandria database"}, "ground_state": {"method": "r²SCAN", "program": "dft", "energy_above_hull_meV_per_atom": 74, "magnetic_order": "none"}, "notes_on_the_results": {"notes": ["By Löwdin's projections, In1's p orbital along the axis of Vzz holds 0.39 electrons, and the two across it 0.40 each on average; In2's p orbital along the axis of Vzz holds 0.39 electrons, and the two across it 0.39 each on average. These counts move charge from anions to cations, so they compare only between sites with like neighbours, and to about 0.03 electron. In our tests an imbalance of under 0.2 electron followed the gradient poorly."]}, "run_times": {"this_property": ["r²SCAN single point with electric field gradients (10 atoms, 7×7×7 k-mesh): 23 s on 4 vCPUs (Intel Xeon).", "r²SCAN single point (10 atoms, 7×7×7 k-mesh): 26 s on 4 vCPUs (Intel Xeon).", "Together these used 3.3 vCPU-minutes."]}}